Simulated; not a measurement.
{"title": "Diffusion of Li through WSi₂, by Si vacancies", "series": ["Guests in WSi₂, on the Si site", "Li in silicides, on a non-metal's site"], "method": "Plane-wave PAW DFT in our DFT code, in a neutral periodic cell of the ideal crystal, of fixed size, at 0 K, with no zero-point energy or spin–orbit coupling. The learned potential PET-OMat-S 1.0 proposed starting structures, and gives none of the values. r²SCAN relaxed them with quicker settings: a 2×2×2 k-mesh, a smearing of 0.2 eV, coarser grids, larger cores for a host's late metals, and plane waves that fade out around 390 eV. r²SCAN's energies are single points at those structures, on a 5×5×5 mesh (interpolated from a coarser one) with that cutoff at 390 eV and a search for lower electronic and magnetic states, and are extrapolated from a smearing of 0.1 eV to none. PBEsol, RPBE and optB86b-vdW gave single points on the coarse mesh, with spin only where r²SCAN has moments and with those structures stretched to each one's own lattice, and take r²SCAN's correction for the mesh.", "search": "The potential found 18 forms and tried 47 paths between them. r²SCAN then made 12 relaxations, screened the saddles that could matter by single points, and made 4 climbing-image elastic bands, from bent starts. No saddle's vibrations were calculated. The search allows one vacancy, within 4.7 Å of the guest, and at most one host atom on a wrong site, so it leaves out clusters of vacancies. This is diffusion through the perfect lattice, while in a real film grain boundaries are often much faster.", "definitions": "The migration barrier is the highest saddle of the lowest path found on which the guest can travel without end, over the defect's lowest form. The pair has to travel as a whole, so the vacancy must also get round the guest, or leave it and come back. A binding energy is positive where the two attract. The activation energies are the highest saddle over the lone guest on its site, with and without the cost of making the vacancy, and hold at low temperature while few guests are paired. But where a vacancy costs less than the binding energy, most guests on these sites are paired in equilibrium, so the one with equilibrium vacancies counts from the pair, and equals the migration barrier. Clusters aren't allowed for. A guest that prefers another sort of site has to pay that difference too. A removed host atom goes to a reservoir at either of two limits. Each is where the host meets that pure element (body-centred cubic W; diamond-cubic Si) or, if that comes first, where the other element's vacancies cost nothing. Each method has its own limits, which are named as in r²SCAN. These are outer bounds, which ignore antisites, the host's other compounds and any that the guest would form. A relaxation volume is by how much the defect would swell the crystal at a fixed shape (which the bulk modulus also assumes), and directions are on the conventional cell's three axes.", "known_errors": "Against measurements, the main method's activation energies with equilibrium vacancies, taken at a pure element's chemical potential or midway between the two and not at these records' narrower limits, were 51% off on average (2.25 eV, and at worst 101% too high, for Mo in MoSi₂) for 10 cases in TiC, ZrC, NbC, NiAl, MoSi₂, TiSi₂, CoSi₂ and TiN, and 9 were too high. That misses our mark for the values. The other functionals erred alike. The cell's size and the search's limits explain a part. The rest, which wasn't tested, is probably that real samples are off stoichiometry, and diffuse by clusters of defects or along boundaries. So diffusion in a real film may be many decades faster. The barrier wasn't checked apart from the other terms. In tests, a final mesh 1.6 times as dense moved 9 barriers by 0.01 eV on average (0.4% of their size, and 0.03 eV at most), and 21 vacancies' formation energies by 0.03 eV on average (1.4% of their size, and 0.13 eV at most). Cells of twice the size moved 14 barriers by 0.09 eV on average (3.0% of their size, and 0.39 eV at most), and 12 vacancies' formation energies by 0.07 eV on average (2.3% of their size, and 0.29 eV at most). VASP in our DFT code's place moved 7 barriers by 0.01 eV on average (0.3% of their size, and 0.02 eV at most), and 4 vacancies' formation energies by 0.01 eV on average (0.3% of their size, and 0.02 eV at most). The search can miss a lower path or form. Of 53 routes that a test searched again, twice as hard and with other potentials, 4 ended with a saddle or a resting form over 0.1 eV lower, and 2 with one that much higher, by up to 23% of the barrier. Binding energies are less sure in proportion. The denser mesh moved 7 of them by 0.03 eV on average (9% of their size, and 0.06 eV at most), and the larger cells moved 10 by 0.04 eV (10%, and 0.14 eV at most).", "doubts": ["Some of these results are doubtful; see the notes after them."], "host": {"name": "WSi₂", "structure": "tetragonal MoSi₂ type", "space_group": "I4/mmm (139)", "r²SCAN lattice constants, Å": [3.212, 3.212, 7.804], "r²SCAN bulk modulus, GPa": 234, "supercell": "192 sites, at least 15.03 Å from their images", "formation energy, eV per atom": {"r²SCAN": -0.31, "PBEsol": -0.45, "RPBE": -0.3, "optB86b-vdW": -0.31}, "r²SCAN mean Bader charges, e": {"W": 0.09, "Si": -0.04}, "r²SCAN chemical potentials, in eV from the pure elements'": {"W-rich": {"W": 0.0, "Si": -0.47}, "Si-rich": {"W": -0.94, "Si": 0.0}}}, "values": {"migration barrier, eV": {"r²SCAN": 0.42, "PBEsol": 0.43, "RPBE": 0.38, "optB86b-vdW": 0.34}, "vacancy's formation energy, eV": {"against pure Si": {"PBEsol": 2.3, "RPBE": 1.8, "optB86b-vdW": 1.94}, "W-rich": {"PBEsol": 1.63, "RPBE": 1.35, "optB86b-vdW": 1.48}, "Si-rich": {"PBEsol": 2.3, "RPBE": 1.8, "optB86b-vdW": 1.94}}, "activation energy with equilibrium vacancies, eV": {"W-rich": {"r²SCAN": 2.57, "PBEsol": 2.5, "RPBE": 2.15, "optB86b-vdW": 2.27}, "Si-rich": {"r²SCAN": 3.03, "PBEsol": 3.17, "RPBE": 2.6, "optB86b-vdW": 2.73}}, "binding energy of the lowest pair, eV": {"r²SCAN": -0.59, "PBEsol": -0.43, "RPBE": -0.42, "optB86b-vdW": -0.44}, "activation energy at a fixed concentration of vacancies, eV": {"r²SCAN": 1.01, "PBEsol": 0.86, "RPBE": 0.8, "optB86b-vdW": 0.79}, "r²SCAN binding energy of a pair 4.51 Å apart, eV": -0.59, "the path's highest hop that moves the guest": {"in which": "the guest moves 2.16 Å", "its top over the lowest pair, eV": {"r²SCAN": 0.27, "PBEsol": 0.3, "RPBE": 0.3, "optB86b-vdW": 0.3}}, "directions": "That barrier is for travel within the (0 0 1) plane or any equivalent. A vacancy that goes further than 4.7 Å from the guest wasn't tried, and might open more directions at that barrier.", "migration barrier in all three dimensions (an upper bound), eV": {"r²SCAN": 2.13, "PBEsol": 2.08, "RPBE": 2.0, "optB86b-vdW": 2.05}}, "rates": {"about": "Each is log₁₀ of a rate in s⁻¹, as ν exp(−E/kT) with that functional's energy. ν is 3.7 THz, the frequency in a sine-shaped well of the limiting hop's r²SCAN height, length and mass. That leaves out the entropy and the number of equivalent hops, which can add two or more decades, and an error of 0.1 eV is 0.75 decades at 400 °C.", "one pair's passages over the highest saddle": {"100 °C": {"r²SCAN": 6.9, "PBEsol": 6.7, "RPBE": 7.4, "optB86b-vdW": 7.9}, "400 °C": {"r²SCAN": 9.4, "PBEsol": 9.3, "RPBE": 9.7, "optB86b-vdW": 10.0}, "800 °C": {"r²SCAN": 10.6, "PBEsol": 10.5, "RPBE": 10.8, "optB86b-vdW": 11.0}}}, "the lowest form, in r²SCAN": {"form": "The guest is on a site of Si, 0.03 Å from its centre. Empty site: Si (4.5 Å from the guest).", "guest's nearest atoms' distances, Å": {"Si": [2.48, 2.54, 2.54, 2.56, 2.62, 3.11, 3.11, 3.17, 3.17], "W": [2.65, 2.66, 2.68, 2.68, 2.71]}, "guest's Bader charge, e": 0.82, "guest's Bader volume, Å³": 2.7, "guest's moment, μB": 0.0, "relaxation volume, Å³": -1.5}, "the highest saddle, in r²SCAN": {"on a hop in which": "an atom of Si moves 2.17 Å", "that atom's nearest atoms' distances, Å": {"Si": [2.35, 2.79, 2.86], "W": [2.39, 2.42, 2.86], "Li": [2.42]}, "guest's nearest atoms' distances, Å": {"Si": [2.42, 2.48, 2.49, 2.55, 2.68, 3.04, 3.1], "W": [2.64, 2.67, 2.7, 2.71, 2.72]}, "guest's Bader charge, e": 0.82, "guest's Bader volume, Å³": 2.7, "guest's moment, μB": 0.0, "relaxation volume, Å³": 0.7, "atoms around the guest (x y z from it, Å)": "Si 0.42 2.32 -0.54; Si 1.52 -1.44 -1.33; Si -0.03 0.05 2.49; Si -1.58 -1.51 -1.32; W 1.62 -1.61 1.32; W -1.68 -1.60 1.31; Si -1.67 1.60 -1.35; W -1.67 1.68 1.30; W -0.07 0.03 -2.71; W 1.64 1.67 1.40; Si 3.04 0.12 -0.05; Si -0.02 -3.10 -0.02; Si -3.20 0.04 -0.01"}, "path": {"about": "Energies here are r²SCAN's with the quicker settings, over form A, which is the lowest with the final ones. These hops can be repeated without end, and each round advances the guest by 1.61 Å along [1 0 0] on average.", "forms": {"A": {"energy, eV": 0.0, "form": "The guest is on a site of Si, 0.03 Å from its centre. Empty site: Si (4.5 Å from the guest)."}, "B": {"energy, eV": 0.07, "form": "The guest is on a site of Si, 0.25 Å from its centre. Empty site: Si (2.4 Å from the guest)."}, "C": {"energy, eV": 0.27, "form": "The guest is on a site of Si, 0.02 Å from its centre. Empty site: Si (3.2 Å from the guest)."}}, "hops": [{"from": "B", "to": "C", "in which": "an atom of Si moves 2.17 Å", "top, eV": 0.43}, {"from": "C", "to": "B", "in which": "an atom of Si moves 2.17 Å", "top, eV": 0.43}, {"from": "B", "to": "B", "in which": "the guest moves 2.16 Å", "top, eV": 0.3}]}, "notes_on_the_results": {"doubts": ["In r²SCAN the guest and a vacancy on the Si sites still repel by 0.59 eV when 4.51 Å apart. If that comes from the cell's size, that site's solution, binding and activation energies are off by up to as much."]}, "run_times": ["r²SCAN relaxation of the perfect supercell, in our DFT code (192 atoms): 130 s on 16 vCPUs (AMD EPYC).", "r²SCAN single points at the full cutoff, on the fine mesh with a search for lower electronic states, and on the coarse mesh, in our DFT code, 8 runs (191 to 192 atoms): 600 to 1,368 s each on 32 vCPUs (AMD EPYC, Intel Xeon).", "single points in PBEsol, RPBE, optB86b-vdW, in our DFT code, 4 runs (191 to 192 atoms): 189 to 1,458 s each on 8 vCPUs (AMD EPYC).", "relaxations of a reference crystal or molecule in each functional, in our DFT code, 8 runs (1 to 8 atoms): 4 to 53 s each on 8 vCPUs (AMD EPYC).", "a search for forms and paths with the learned potential PET-OMat-S 1.0, which only proposes structures (191 atoms): 1,255 s on 8 vCPUs (AMD EPYC).", "a stretch of the search for the lowest path, which is many r²SCAN relaxations and elastic bands, in our DFT code, 2 runs (191 atoms): 4 to 3,348 s each on 16 vCPUs (AMD EPYC).", "a search for single sites' forms with the learned potential PET-OMat-S 1.0, which only proposes structures, 2 runs (191 to 192 atoms): 123 to 248 s each on 4 vCPUs (AMD EPYC, Intel Xeon).", "r²SCAN relaxations of one site, in our DFT code, 2 runs (191 to 192 atoms): 141 to 211 s each on 8 vCPUs (AMD EPYC)."]}